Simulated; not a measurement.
{"fragment": "Ir", "formula": "Ir", "covered_by": "Al(CH3)*, 7 in the cell, or 6.8 a nm²", "face": "IrAl(110)", "about": "Part of a network of reactions for the thermal atomic layer deposition of IrAl on itself. The slab was cut from the crystal at rev-vdW-DF2's lattice (a = 3.006 Å), and is 6.5 Å thick, with its lowest 50% of atoms held and Al and Ir outermost. In rev-vdW-DF2 it had the lowest surface energy, by only 1 to 3%, of 8 endings of 5 low-index faces that aren't polar, each in its smallest cell, at chemical potentials midway between those of the film's equilibria with its two neighbouring solids. In rev-vdW-DF2's tests of this slab with Cl, CO and an adatom, a finer k-mesh than the energies' moved an energy of adsorption by up to 0.04 eV (2.2%), a wider cell (where the site was the same) by 0.02 eV (1.0%), and more held layers by 0.08 eV (4.1%), where the percentages are of those energies' mean size.", "method": "Plane-wave PAW DFT in our DFT code. rev-vdW-DF2 made the structures and vibrations, from starts that learned potentials proposed, and r²SCAN+rVV10, optB88-vdW and RPBE are single points on those structures. optB88-vdW is close kin to rev-vdW-DF2, so their agreement shows little. RPBE has no dispersion, so it binds large fragments too weakly, to the slab and to each other. A star marks what is adsorbed. Energies are electronic, with no zero-point energy unless they say so. PET-MAD ran with D3 dispersion. The slab is Al32Ir32, with its lowest 32 atoms held, in a cell of 1.02 nm² by 25 Å, with a dipole correction. Its k-mesh is 2×2 shifted for structures and 3×3 for energies, which are extrapolated from a Gaussian smearing of 0.2 eV. Each energy had a search for lower electronic states. rev-vdW-DF2's also tested for a magnet, and the other methods have spin only where it found one. In a bond or a structure the slab's atoms are marked (s) and the layer's (l), and z is from the slab's highest atom under the layer alone. Atoms count as bonded within 1.22 times the sum of their covalent radii plus 0.1 Å, and hollows of different stacking aren't told apart. Wavenumbers are with the slab held still, so by the reduced mass the stretch of a bond to one of its atoms is too low, by up to about half where that atom is much the lighter. The layer is held still too, so the stretch of a heavy atom's bond to one of its light atoms can be several times too low. The layer's copies are spectators, and whatever the equation names is added to them. Every structure has that same count, which stay whole on the slab but are arranged anew, and its energy is taken against the layer alone, as its own search arranged it, which needn't be the lowest way. What is added can squeeze the spectators into the rest of a small cell, which can cost more than on a wide face at this coverage. Only a metal atom that is added, bare or in a complex, may bond to spectators, and not if one of its ligands is their like. Any other bond to one counts as another species, and so as another step. Whether such a layer would form, or last at a process's temperature, isn't tested here.", "the_layer_alone_in_rev-vdW-DF2": {"copies_by_their_bonds": {"Al to 2 Al and 2 Ir": 7}, "contacts_of_bonding_length_between_copies": {"Al–Al": 4}}, "known_errors": ["Against 9 binding energies of H, O and small molecules on Ru, Rh and Ir, derived from measurements, the mean absolute error was 0.33 eV (29% of the mean size) in rev-vdW-DF2, 0.49 (43%) in r²SCAN+rVV10, 0.33 (29%) in optB88-vdW and 0.29 (25%) in RPBE. In rev-vdW-DF2, all of them were too strong. RPBE's error is mostly that of NH₃ and two alkanes, which it binds too weakly or not at all. In rev-vdW-DF2, 7 differences between them of over 0.2 eV (0.61 on average) were 25% off, and 100% had the right sign. So rev-vdW-DF2 missed our pass mark (0.2 eV and 25%, with differences under 50% off and 85% right in sign). Trends between faces are barely tested. No measured case had a halogen, a precursor or a large ligand, or was on Mo or a compound.", "That check is of clean faces. Among spectators only two values were checked, water's binding among O on Ru and CO's barrier to burning among O on Rh (with 0.44 of a layer, against the measured 0.5), and the mean absolute error was 0.18 eV (20% of the mean size) in rev-vdW-DF2, 0.33 (37%) in r²SCAN+rVV10, 0.18 (21%) in optB88-vdW and 0.27 (30%) in RPBE. These are too few for a pass.", "A lower arrangement may exist. A fragment that is no step's reactant has seldom had such a start.", "Of 161 random states and tops on covered faces, a search twice as long from another seed found one lower by over 0.1 eV for 29 (18%), by 1.12 eV at most, and only a higher one for 25. It found one for 1 of the 2 that had none.", "In 14 random cases with no spin in the narrower cells, VASP's r²SCAN+rVV10 gave the saddles' heights over their two ends within 0.008 eV of this program's on average (1.0% of their mean size), and 0.04 eV at worst."], "search": "The learned potential PET-MAD relaxed 72 starts, and then 32 changes to the lowest. Some were set aside, as a spectator broke up (15 starts). Another learned potential relaxed the lowest again. DFT relaxed 3 of the proposed structures.", "reaction": "Ir(solid) → Ir*", "its_energy_eV": {"covered": {"rev-vdW-DF2": -0.43, "r²SCAN+rVV10": -0.27, "optB88-vdW": -0.53, "RPBE": -0.22, "range": "0.31 eV, 86% of their mean size (0.26 eV without RPBE)", "signs": "agree"}, "clean": {"rev-vdW-DF2": 1.71, "r²SCAN+rVV10": 1.82, "optB88-vdW": 1.55, "RPBE": 1.53}}, "rise_from_the_clean_face_eV": {"rev-vdW-DF2": -2.13, "r²SCAN+rVV10": -2.09, "optB88-vdW": -2.09, "RPBE": -1.75, "range": "0.38 eV, 19% of their mean size (0.04 eV without RPBE)", "signs": "agree"}, "in_rev-vdW-DF2": {"bonded": "Ir to 2 Al and 2 Ir; Ir to a spectator's Al (×4)", "bonded_on_the_clean_face": "Ir to 2 Al and 2 Ir", "bonds_to_the_slab_Å": {"Ir1–Al(s)": [2.4, 2.48], "Ir1–Ir(s)": [2.91, 2.91]}, "bader_charge_e": -2.87, "work_function_eV": {"the_layer_alone": 3.71, "with_it": 4.37}, "wavenumbers_cm-1": "129 146 148", "to_the_nearest_spectators_Å": ["Ir1–Al(l) 2.51", "Ir1–Al(l) 2.52", "Ir1–Al(l) 2.53", "Ir1–Al(l) 2.57"], "structure_Å": "Ir1 0.00 0.00 1.75; Al(s) -0.93 -1.32 -0.13; Al(s) 0.86 1.20 -0.15; Ir(s) -1.87 1.21 -0.13; Ir(s) 1.77 -1.37 -0.11; Al(l) 2.50 -0.11 2.03; Al(l) -0.94 2.33 2.02; Al(l) -2.52 -0.12 1.98; Al(l) 0.49 -2.52 1.93"}, "run_times": ["a search for a fragment's layers with the learned potential PET-MAD (124 atoms): 3,212 s on 16 vCPUs (AMD EPYC).", "anneals by molecular dynamics, and relaxations with a learned potential, and not DFT (99 atoms): 97 s on one shared H100.", "relaxations with a learned potential, and not DFT, 2 runs (99 to 100 atoms): 1 to 2 s each on one shared H100.", "rev-vdW-DF2 relaxation of a slab in our DFT code, 8 runs (99 to 100 atoms): 77 to 371 s each on 16 vCPUs (AMD EPYC, Intel Xeon).", "rev-vdW-DF2 single point on a slab in our DFT code, with a search for lower electronic states, 3 runs (99 to 100 atoms): 41 to 399 s each on 16 vCPUs (AMD EPYC).", "a search for a fragment's poses with the learned potential PET-MAD (65 atoms): 38 s on 16 vCPUs (AMD EPYC).", "a search for a fragment's poses among spectators with the learned potential PET-MAD (100 atoms): 404 s on 16 vCPUs (Intel Xeon).", "r²SCAN+rVV10 single point on a slab in our DFT code, with a search for lower electronic states, 2 runs (99 to 100 atoms): 173 to 274 s each on 16 vCPUs (AMD EPYC, Intel Xeon).", "optB88-vdW single point on a slab in our DFT code, with a search for lower electronic states, 2 runs (99 to 100 atoms): 54 to 155 s each on 16 vCPUs (AMD EPYC, Intel Xeon).", "RPBE single point on a slab in our DFT code, with a search for lower electronic states, 2 runs (99 to 100 atoms): 41 to 113 s each on 16 vCPUs (AMD EPYC, Intel Xeon).", "rev-vdW-DF2 force constants of an adsorbate by finite differences in our DFT code (100 atoms): 94 s on 16 vCPUs (AMD EPYC)."]}